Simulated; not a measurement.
{"formula": "CaCuN", "space_group": "C2/c", "property": "electric field gradients and quadrupole couplings", "method": {"name": "r²SCAN", "program": "dft", "known_error": "In our tests on 74 crystals, 83 quadrupole couplings of various elements lay typically 10% from the measured ones, and within 25% four times in five, though small ones can be far off."}, "notes": ["The gradients are for atoms at rest. Vzz is the tensor's principal value of largest size. A coupling is the size of eQVzz/h, for the isotope's tabulated quadrupole moment Q (Stone, IAEA, INDC(NDS)-0833, 2021). A site's number counts its element's sites in the structure's order."], "caution": "Some of these results are doubtful; see the notes after them.", "values": {"sites": {"Ca1": {"Vzz_1e21_V_per_m2": -2.54, "asymmetry": 0.78, "isotope": "43Ca", "quadrupole_coupling_size_MHz": 2.5, "highest_NQR_line_MHz": 0.501}, "Ca2": {"Vzz_1e21_V_per_m2": -2.02, "asymmetry": 0.82, "isotope": "43Ca", "quadrupole_coupling_size_MHz": 1.99, "highest_NQR_line_MHz": 0.395}, "Cu1": {"Vzz_1e21_V_per_m2": -11.5, "asymmetry": 0.4, "Vzz_axis": "towards a neighbouring N", "isotope": "63Cu", "quadrupole_coupling_size_MHz": 61.0, "highest_NQR_line_MHz": 31.3}, "Cu2": {"Vzz_1e21_V_per_m2": -10.6, "asymmetry": 0.29, "Vzz_axis": "towards a neighbouring N", "isotope": "63Cu", "quadrupole_coupling_size_MHz": 56.6, "highest_NQR_line_MHz": 28.7}, "N1": {"Vzz_1e21_V_per_m2": 2.72, "asymmetry": 0.51, "isotope": "14N", "quadrupole_coupling_size_MHz": 1.35, "highest_NQR_line_MHz": 1.18}, "N2": {"Vzz_1e21_V_per_m2": -2.48, "asymmetry": 0.37, "isotope": "14N", "quadrupole_coupling_size_MHz": 1.22, "highest_NQR_line_MHz": 1.03}}}, "structure": {"cell": {"a": 13.319, "b": 5.149, "c": 8.356, "beta": 104.31}, "sites": [["Ca", "4e", 0, 0.257, 0.25], ["Ca", "8f", 0.169, 0.2389, 0.6232], ["Cu", "4c", 0.25, 0.25, 0], ["Cu", "8f", 0.0676, 0.26, 0.9213], ["N", "4a", 0, 0, 0], ["N", "8f", 0.1634, 0.4973, 0.3735]], "relaxed_in": "r²SCAN", "starting_structure": "a guess, made by putting other elements into another crystal's structure, and relaxing or resizing it with learned potentials"}, "ground_state": {"method": "r²SCAN", "program": "dft", "energy_above_hull_meV_per_atom": 27, "magnetic_order": "none"}, "notes_on_the_results": {"notes": ["By Löwdin's projections, Cu1's d orbitals hold 9.62 electrons, and dxy + dx²−y² − (dxz + dyz)/2 − dz² is +0.25, with z along the axis of Vzz; Cu2's d orbitals hold 9.60 electrons, and dxy + dx²−y² − (dxz + dyz)/2 − dz² is +0.26, with z along the axis of Vzz. These counts move charge from anions to cations, so they compare only between sites with like neighbours, and to about 0.03 electron. A positive imbalance makes Vzz more positive, but uneven p orbitals, which aren't counted, often outweigh it.", "Where the asymmetry is near 1, Vzz's sign and axis say little.", "The remaining notes are on the crystal's structure and ground state.", "The crystal lies 27 meV per atom above another structure of this formula, one from Alexandria in space group P4_2/mmc.", "At its size, the gap in r²SCAN is typically 20 to 40% too narrow, by our tests, and can be under half the real one."]}, "run_times": {"this_property": ["r²SCAN single point with electric field gradients (18 atoms, 162 k-points): 13 s on 16 vCPUs (AMD EPYC).", "r²SCAN single point (18 atoms, 162 k-points): 19 s on 16 vCPUs (Intel Xeon).", "Together these used 8.5 vCPU-minutes."]}}